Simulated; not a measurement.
{"formula": "Ni4Se3S", "space_group": "Pmn2_1", "property": "electric field gradients and quadrupole couplings", "method": {"name": "r²SCAN", "program": "our DFT code", "known_error": "In our tests on 74 crystals, 83 quadrupole couplings of various elements lay typically 10% from the measured ones, and within 25% four times in five, though small ones can be far off."}, "notes": ["The gradients are for atoms at rest. Vzz is the tensor's principal value of largest size. A coupling is the size of eQVzz/h, for the isotope's tabulated quadrupole moment Q (Stone, IAEA, INDC(NDS)-0833, 2021). A site's number counts its element's sites in the structure's order."], "caution": "Some of these results are doubtful; see the notes after them.", "structure": {"cell": {"a": 7.012, "b": 6.232, "c": 6}, "sites": [["Ni", "2a", 0, 0.0877, 0], ["Ni", "2a", 0, 0.8368, 0.406], ["Ni", "4b", 0.1923, 0.701, 1.0006], ["Se", "2a", 0, 0.2012, 0.3635], ["Se", "4b", 0.2215, 0.3449, 0.8633], ["S", "2a", 0, 0.8348, 0.7645]], "relaxed_in": "r²SCAN", "starting_structure": "a calculated one from the Alexandria database"}, "values": {"sites": {"Ni1": {"Vzz_1e21_V_per_m2": 2.51, "asymmetry": 0.01, "isotope": "61Ni", "quadrupole_coupling_size_MHz": 9.85, "highest_NQR_line_MHz": 4.92}, "Ni2": {"Vzz_1e21_V_per_m2": 7.08, "asymmetry": 0.1, "isotope": "61Ni", "quadrupole_coupling_size_MHz": 27.7, "highest_NQR_line_MHz": 13.9}, "Ni3": {"Vzz_1e21_V_per_m2": 3.04, "asymmetry": 0.72, "isotope": "61Ni", "quadrupole_coupling_size_MHz": 11.9, "highest_NQR_line_MHz": 6.45}, "Se1": {"Vzz_1e21_V_per_m2": 9.42, "asymmetry": 0.44}, "Se2": {"Vzz_1e21_V_per_m2": 12.0, "asymmetry": 0.56}, "S": {"Vzz_1e21_V_per_m2": 3.06, "asymmetry": 0.66, "Vzz_axis": "towards a neighbouring Ni", "isotope": "33S", "quadrupole_coupling_size_MHz": 5.13, "highest_NQR_line_MHz": 2.75}}}, "ground_state": {"method": "r²SCAN", "program": "our DFT code", "energy_above_hull_meV_per_atom": 54, "magnetic_order": "none"}, "notes_on_the_results": {"notes": ["By Löwdin's projections, S's p orbital along the axis of Vzz holds 1.49 electrons, and the two across it 1.54 each on average. These counts move charge from anions to cations, so they compare only between sites with like neighbours, and to about 0.03 electron. In our tests an imbalance of under 0.2 electron followed the gradient poorly.", "The gradient at Ni1, Ni2 and Ni3 is less sure than the known error says. In our repeats of gradients over 0.3 × 10²¹ V/m² that passed our other checks, our DFT code's and VASP's sizes differed by over a quarter at 17 of 48 sites of Ni and 12 of 44 of Ir, against 4% of all others.", "At Ni1, Ni2, Ni3, Se1 and Se2, a coarser mesh of k-points may change the gradient by up to a quarter, or by 0.04 × 10²¹ V/m² where it is small."]}, "run_times": {"this_property": ["Our DFT code, r²SCAN single point with electric field gradients, 2 runs (16 atoms): 15 s (336 k-points) and 63 s (720 k-points) on 16 vCPUs.", "Our DFT code, r²SCAN single point (16 atoms, 336 k-points): 54 s on 16 vCPUs (Intel Xeon).", "Together these used 35 vCPU-minutes."]}}